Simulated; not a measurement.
{"formula": "Cr2TeO6", "space_group": "P4_2/mnm", "property": "electronic permittivity and Born charges", "method": {"name": "HSE06 perturbation theory, with the ions held, on the structure from r²SCAN+U (U = 1 eV on Cr), in its magnetic order", "program": "dft", "known_error": "In our tests of HSE06 on 15 magnetic insulators, beside four in which it gave no value or didn't finish, the electronic permittivity was typically 6% from the measured one, and no crystal's mean error was much over 10%, except in two compounds of Eu, whose values were 20 and 51% too high."}, "notes": ["The indices and the reflectance, at normal incidence, hold well below the gap and above the vibrations, and the polarisability is by Clausius and Mossotti's relation. A single permittivity is a mean over directions, and the single index and the reflectance follow from the mean electronic permittivity. The principal indices are listed lowest first, and the birefringence is their spread.", "Tensors have x along a and y in the plane of a and b, and a Born tensor is that of the atom at its site's listed position, with a row for each direction of the field. An element's sites are numbered in the structure's order.", "The structure's stability wasn't tested in HSE06.", "The values leave out spin–orbit coupling.", "The remaining notes are on the crystal's structure and ground state.", "In our tests on oxides, the gap in r²SCAN with a U missed measured ones by 0.5 eV on average, and was about as often too wide as too narrow.", "r²SCAN+U can choose the wrong magnetic order, or give one to a crystal that really has none."], "structure": {"cell": {"a": 4.561, "c": 9.028}, "sites": [["Cr", "4e", 0, 0, 0.335], ["Te", "2a", 0, 0, 0], ["O", "4f", 0.3001, 0.3001, 0], ["O", "8j", 0.3075, 0.3075, 0.3366]], "relaxed_in": "r²SCAN+U (U = 1 eV on Cr)", "starting_structure": "a measured one from the Crystallography Open Database"}, "values": {"electronic_permittivity": 4.58, "refractive_index": 2.14, "principal_refractive_indices": [2.084, 2.084, 2.246], "birefringence": 0.162, "reflectance_below_the_gap": 0.132, "electronic_polarisability_Å3_per_formula_unit": 12.2, "electronic_permittivity_tensor": [[4.34, 0, 0], [0, 4.34, 0], [0, 0, 5.04]], "born_charges_e": [{"site": "Cr", "mean": 3.42, "tensor": [[3.25, 0.57, 0], [0.57, 3.25, 0], [0, 0, 3.76]]}, {"site": "Te", "mean": 5.67, "tensor": [[5.61, 0.83, 0], [0.83, 5.61, 0], [0, 0, 5.8]]}, {"site": "O1", "mean": -2.16, "tensor": [[-2.1, -0.99, 0], [-0.99, -2.1, 0], [0, 0, -2.27]]}, {"site": "O2", "mean": -2.05, "tensor": [[-1.97, -0.83, 0], [-0.83, -1.97, 0], [0.09, 0.09, -2.2]]}]}, "ground_state": {"method": "r²SCAN+U", "program": "dft", "energy_above_hull_meV_per_atom": 0, "magnetic_order": "antiferromagnetic"}, "run_times": {"this_property": ["HSE06 single point (18 atoms, 32 k-points, spin-polarised): 54 s on 16 vCPUs (AMD EPYC).", "HSE06 DFPT permittivity and Born charges with their ground state (18 atoms, 32 k-points, spin-polarised): 8.0 min on 32 vCPUs (Intel Xeon).", "Together these used 4.5 vCPU-hours."]}}